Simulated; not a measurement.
{"formula": "Ag2GeO3", "space_group": "P2_12_12_1", "property": "refractive index and optical absorption", "method": {"name": "r²SCAN by independent particles, moved to HSE06's gap, without excitons, local fields, phonons or spin–orbit coupling", "program": "dft", "known_error": "In our tests on 54 crystals with direct gaps over 1.2 eV, it missed the refractive index measured below the gap by 3% on average, while Abbe numbers were about a quarter too high, and absorption near the edge was often only half the measured."}, "notes": ["The onsets share the error of HSE06's gap. In our tests on 80 compounds of Cu or Ag, HSE06 missed the measured gap by 0.35 eV on average, and was usually too narrow.", "Coordinates of k are in the reciprocal axes of the conventional cell.", "The remaining notes are on the crystal's structure and ground state.", "r²SCAN puts Cu's and Ag's filled d levels too high, so such a compound's gap is typically 0.8 to 1.5 eV too narrow, and can close."], "caution": "Some of these results are doubtful; see the notes after them.", "values": {"refractive_index_at_long_wavelengths": 2.19, "electronic_permittivity": 4.8, "refractive_index_at_589_nm": 2.27, "refractive_index_at_589_nm_by_polarisation": {"along a": 2.27, "along b": 2.26, "along c": 2.29}, "birefringence_at_long_wavelengths": 0.077, "birefringence_at_589_nm": 0.033, "abbe_number": null, "onset_of_direct_absorption_at_1_per_μm_eV": 1.34, "onset_above_band_gap_eV": 0.03, "onset_of_direct_absorption_at_10_per_μm_eV": 3.46, "direct_absorption_at_589_nm_per_μm": 3.4, "efficiency_of_an_ideal_solar_cell_0.5_μm_thick_by_direct_absorption_percent": 30.7}, "structure": {"cell": {"a": 4.655, "b": 6.989, "c": 10.562}, "sites": [["Ag", "4a", 0.0176, 0.1038, 0.2732], ["Ag", "4a", 0.0906, 0.129, 0.6245], ["Ge", "4a", 0.0195, 0.6319, 0.5646], ["O", "4a", 0.1507, 0.9154, 0.9592], ["O", "4a", 0.1947, 0.6435, 0.7108], ["O", "4a", 0.2277, 0.3279, 0.9404]], "relaxed_in": "r²SCAN", "starting_structure": "a calculated one from the Materials Project"}, "ground_state": {"method": "r²SCAN", "program": "dft", "energy_above_hull_meV_per_atom": 15, "magnetic_order": "none"}, "notes_on_the_results": {"notes": ["Every transition is moved up by 0.81 eV, which makes the least direct gap 1.33 eV, as in HSE06. That is also its band gap, to within 0.02 eV.", "The transition across r²SCAN's least direct gap, at a point near k = (0, 0.07, 0), is weak: its Kane energy 2|p|²/m is 0.05 eV, as a mean over polarisations (0.00 along a, 0.16 along b and 0.00 along c). The first transition at that point whose mean Kane energy is 1 eV or more lies 3.00 eV higher.", "Some polarisation reaches 1 per μm at 1.33 eV, and at 1.80 eV all of them do, a spread of 0.47 eV. By axis, it is first reached at 1.36 eV along a, 1.33 eV along b and 1.80 eV along c.", "Up to 8 eV, the mean ε₂, smoothed, has peaks of 3.5 at 4.6 eV, 3.6 at 5.4 eV and 3.5 at 6.1 eV.", "Light of 589 nm lies above the direct gap, so the index there is the real part of a complex one, which we haven't tested and which can change fast with the wavelength. The mean index rises by 0.0120 from 656 to 486 nm, for an Abbe number of 106.3, which doesn't count, since the crystal absorbs at or near those wavelengths.", "Sunlight (AM1.5G) offers 35.6 mA/cm² above the band gap of 1.31 eV, of which a film 500 nm thick on a mirror, with no reflection at its front, absorbs 32.9. With only the radiative loss of a perfect absorber with that gap, a film's efficiency would be 30.7%. That is as uncertain as the absorption near the edge.", "The shift exceeds the gap that it corrects, so the strength of the absorption near the edge is uncertain."]}, "run_times": {"this_property": ["HSE06 single point with band energies (24 atoms, 64 k-points, bands at 1 k-point): 3.5 min on 32 vCPUs (AMD EPYC).", "r²SCAN single point with independent-particle optics, 2 runs (24 atoms, 108 k-points): 55 s (1 k-point for the optics, 32 empty bands) and 16 min (73 empty bands) on 4 vCPUs (AMD EPYC).", "Together these used 3.0 vCPU-hours."]}}